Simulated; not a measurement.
{"formula": "RbSr2NpO6", "space_group": "P2_1/c", "property": "band gap", "method": {"name": "HSE06, without phonons or spin–orbit coupling, but for the values that name the coupling", "program": "dft", "known_error": "In our three tests on gaps that end in an empty f level, HSE06 without spin–orbit coupling lay 0 to 1.1 eV above the measured optical gap."}, "notes": ["The change that spin–orbit coupling makes to the gap is from HSE06 made self-consistent with it.", "Coordinates of k are in the reciprocal axes of the conventional cell."], "values": {"band_gap_eV": 3.19, "gap_type": "indirect", "valence_top_at": "Γ", "conduction_bottom_at": "zone-boundary point k = (0.5, 0.5, −0.5)", "least_direct_gap_eV": 3.22, "least_direct_gap_at": "Γ", "band_gap_with_spin_orbit_eV": 2.8, "gap_type_with_spin_orbit": "indirect, but nearly direct", "least_direct_gap_with_spin_orbit_eV": 2.82}, "structure": {"cell": {"a": 6.039, "b": 6.48, "c": 10.757, "beta": 123.39}, "sites": [["Rb", "2a", 0, 0, 0], ["Sr", "4e", 0.2148, 0.0186, 0.7204], ["Np", "2d", 0.5, 0, 0.5], ["O", "4e", 0.2018, 0.1481, 0.4886], ["O", "4e", 0.2208, 0.7118, 0.8621], ["O", "4e", 0.4552, 0.1508, 0.3222]], "relaxed_in": "r²SCAN", "starting_structure": "a calculated one from the Alexandria database"}, "ground_state": {"method": "r²SCAN", "program": "dft", "energy_above_hull_meV_per_atom": 27, "band_gap_eV": 1.45, "band_gap_with_spin_orbit_eV": 1.1, "magnetic_order": "none"}, "run_times": {"this_property": ["HSE06 single point with band energies, 2 runs (20 atoms): 68 s (12 k-points, bands at 2 k-points) and 6.1 min (54 k-points, bands at 6 k-points) on 16 vCPUs (Intel Xeon).", "HSE06+SOC single point with band energies (20 atoms, 12 k-points, bands at 2 k-points): 4.8 min on 32 vCPUs (Intel Xeon).", "Together these used 4.5 vCPU-hours."]}}